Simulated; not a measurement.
{"formula": "Y8As4P3S", "space_group": "R-3m", "property": "electric field gradients and quadrupole couplings", "method": {"name": "r²SCAN", "program": "dft", "known_error": "In our tests on 74 crystals, 83 quadrupole couplings of various elements lay typically 10% from the measured ones, and within 25% four times in five, though small ones can be far off."}, "notes": ["The gradients are for atoms at rest. Vzz is the tensor's principal value of largest size. A coupling is the size of eQVzz/h, for the isotope's tabulated quadrupole moment Q (Stone, IAEA, INDC(NDS)-0833, 2021). A site's number counts its element's sites in the structure's order."], "caution": "Some of these results are doubtful; see the notes after them.", "structure": {"cell": {"a": 8.11, "c": 19.86}, "sites": [["Y", "6c", 0, 0, 0.248], ["Y", "18h", 0.1649, 0.8351, 0.0846], ["As", "3a", 0, 0, 0], ["As", "9e", 0.5, 0, 0], ["P", "9d", 0.5, 0, 0.5], ["S", "3b", 0, 0, 0.5]], "relaxed_in": "r²SCAN", "starting_structure": "a calculated one from the Alexandria database"}, "values": {"sites": {"Y1": {"Vzz_1e21_V_per_m2": 0.02}, "Y2": {"Vzz_1e21_V_per_m2": 3.39, "asymmetry": 0.01}, "As1": {"Vzz_1e21_V_per_m2": 0.39, "asymmetry": 0.0, "Vzz_axis": "along c", "isotope": "75As", "quadrupole_coupling_size_MHz": 2.92, "highest_NQR_line_MHz": 1.46}, "As2": {"Vzz_1e21_V_per_m2": 1.28, "asymmetry": 0.38, "Vzz_axis": "at 46° to its shortest bond (to Y)", "isotope": "75As", "quadrupole_coupling_size_MHz": 9.66, "highest_NQR_line_MHz": 4.94}, "P": {"Vzz_1e21_V_per_m2": 0.52, "asymmetry": 0.61}, "S": {"Vzz_1e21_V_per_m2": -0.39, "asymmetry": 0.0, "isotope": "33S", "quadrupole_coupling_size_MHz": 0.652, "highest_NQR_line_MHz": 0.326}}}, "ground_state": {"method": "r²SCAN", "program": "dft", "energy_above_hull_meV_per_atom": 4, "magnetic_order": "none"}, "notes_on_the_results": {"notes": ["At As2, a coarser mesh of k-points changes the gradient by 7%.", "By Löwdin's projections, As1's p orbital along the axis of Vzz holds 1.35 electrons, and the two across it 1.36 each on average; As2's p orbital along the axis of Vzz holds 1.36 electrons, and the two across it 1.36 each on average. These counts move charge from anions to cations, so they compare only between sites with like neighbours, and to about 0.03 electron. In our tests an imbalance of under 0.2 electron followed the gradient poorly.", "At Y1, Y2, P and S, a coarser mesh of k-points may change the gradient by up to a quarter, or by 0.04 × 10²¹ V/m² where it is small.", "At Y1 the asymmetry comes out as 0.00. Only Vzz is given as a value, and it shows only that the gradient is near zero, since in a metal so small a one may be mostly the k-mesh's noise."]}, "run_times": {"this_property": ["r²SCAN single point with electric field gradients (16 atoms, 8×8×8 k-mesh): 20 s on 16 vCPUs (AMD EPYC).", "r²SCAN single point with electric field gradients (16 atoms, 6×6×6 k-mesh): 23 s on 4 vCPUs (AMD EPYC).", "r²SCAN single point (16 atoms, 8×8×8 k-mesh): 29 s on 16 vCPUs (AMD EPYC).", "Together these used 15 vCPU-minutes."]}}